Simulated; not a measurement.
{"formula": "Cs6AmS4", "space_group": "P6_3mc", "property": "effective masses", "method": {"name": "r²SCAN+rVV10 without spin–orbit coupling or phonons, as the bare bands' conductivity masses, averaged over each edge's carriers at 300 K", "program": "The DFT code and BoltzTraP2 26.3.1"}, "notes": ["A carrier's mass is the harmonic mean over directions.", "The distance to the next band is the least at one k-point, among the states within 0.1 eV of the edge.", "The moments are held in their order, which a real crystal may have lost at 300 K. Another order, even of nearly the same energy, can halve or double a heavy mass.", "Values are capped at 50 mₑ. A heavier mass is only rough, and the interpolation's noise can make it far too light.", "In reality an actinide's 5f bands are much changed by spin–orbit coupling and by correlation, which are left out, so the figures for any edge that is made of them are only a rough guide.", "The remaining notes are on the crystal's structure and ground state.", "Nearly all the compounds of Am from which the hull is built are copies of like elements' compounds, so a missing competing phase is likelier than usual.", "A partly filled 5f shell has several states in r²SCAN, and a calculation can end in one that is up to 0.1 eV per atom above the lowest, with another gap and another ranking of the magnetic orders. In our tests against measurement, r²SCAN bound trivalent americium too weakly, by about 0.8 eV for each Am atom, and tetravalent by 0.4. So it can make americium divalent where it really isn't.", "The ground state's moments on americium are the spins alone, without the orbital moments that spin–orbit coupling brings. In trivalent americium, the usual kind, the orbital moment cancels the spin, so americium may really have no moment.", "r²SCAN puts the filled 5f levels of americium too high and the empty ones too low, so the real gap may be much wider than r²SCAN's.", "With spin–orbit coupling a gap in r²SCAN+rVV10 is usually too narrow, so it needn't be nearer the real one than the gap without.", "r²SCAN+rVV10 can choose the wrong magnetic order, or give one to a crystal that really has none."], "caution": "Some of these results are doubtful; see the notes after them.", "structure": {"cell": {"a": 11.035, "c": 8.295}, "sites": [["Cs", "6c", 0.1449, 0.8551, 0], ["Cs", "6c", 0.4702, 0.5298, 0.3084], ["Am", "2b", "1/3", "2/3", 0.6957], ["S", "2b", "1/3", "2/3", 0.0284], ["S", "6c", 0.1938, 0.8062, 0.5967]], "relaxed_in": "r²SCAN+rVV10", "starting_structure": "a guess, made by putting other elements into another crystal's structure, with its cell estimated from like compounds, by learned potentials and a fit to DFT's volumes"}, "values": {"electron_mass_mₑ": 0.82, "electron_masses_by_direction_mₑ": {"in the ab plane": 0.89, "along c": 0.7}, "electron_density_of_states_mass_mₑ": 0.8, "effective_density_of_conduction_states_at_300_K_per_cm3": 1.8e+19, "conduction_bottom_at": "Γ", "distance_to_the_next_conduction_band_of_its_spin_eV": 0.64, "hole_mass_mₑ": "over 50", "hole_masses_by_direction_mₑ": {"in the ab plane": "over 50", "along c": "over 50"}, "hole_density_of_states_mass_mₑ": 25, "effective_density_of_valence_states_at_300_K_per_cm3": 3.2e+21, "valence_top_at": "A", "distance_to_the_next_valence_band_of_its_spin_eV": 0.0}, "ground_state": {"method": "r²SCAN+rVV10", "program": "dft", "energy_above_hull_meV_per_atom": 22, "magnetic_order": "antiferromagnetic", "kind_of_order_is_decided_in_this_method": false}, "notes_on_the_results": {"notes": ["Spin–orbit coupling, which is left out, takes much of r²SCAN+rVV10's gap, so the real masses may be far from these, and even several times lighter.", "The valence band comes within 0.02 eV of its top at Γ too.", "Holes, whose edge lies at A: 140 mₑ in the ab plane and 330 along c, with a harmonic mean of 180. Their band comes within 0.02 eV of that edge at Γ, where the gap counts as direct. Their density-of-states mass, with all bands and valleys, is 25.4 mₑ. At the edge's own wavevector, the next band of its spin lies 0.04 eV lower. Among the states within 0.1 eV of the edge, that vertical distance falls to zero.", "The gap of these bands, 0.14 eV, is well under HSE06's, 1.17, so their edges may be other states than the real ones, or have other shapes.", "The remaining notes are on the crystal's structure and ground state.", "The magnetic order is undecided, since the lowest states are too close to rank with confidence. The spins lie 7.6 Å or more apart and hardly couple, so they would be paramagnetic at all but the lowest temperatures."], "on_the_method": {"known_error": "We have no test on magnets or on bands as narrow as its holes', whose masses depend strongly on the functional, and whose real carriers often hop as small polarons."}}, "run_times": {"this_property": ["r²SCAN+rVV10 single point with band energies, 5 runs (22 atoms, 80 k-points, spin-polarised): from 3.0 min (bands at 46 k-points) to 22 min (bands at 320 k-points) on 16 vCPUs (Intel Xeon), summing to 45 min.", "BoltzTraP2, band interpolation and Boltzmann transport (22 atoms, 16 bands, 107 irreducible k-points): 4 s on 4 vCPUs (Intel Xeon).", "Together these used 12 vCPU-hours."]}}